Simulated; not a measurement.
{"formula": "WCo5Pt6", "space_group": "Cmmm", "property": "orbital make-up of the electronic states", "method": {"name": "r²SCAN, with Löwdin's projections of the states", "program": "our DFT code", "known_error": "In our tests on 61 crystals, our DFT code and VASP agreed within 0.05 eV on a centre and 1 point on a share nine times in ten, but another choice of orbitals often changes a share by 10 to 60% of itself, and typically moves a centre by 0.1 eV, or by 0.3 for an early metal's d and 0.7 for a metal's p."}, "notes": ["Our DFT code projects the states on free atoms' orbitals, made orthogonal by Löwdin's method, and our own script averages over energy, so counts and shares are approximate.", "A shell's centre is the mean energy of the middle 80% of its filled states, over all its element's atoms, and its marks are the means around their 10% and 90% points. Its count includes its share of the bonds, so a formally empty shell has one too.", "Energies are from the Fermi level, and states are counted down to −12 eV, or −17 for W 5d. A shell may have gaps between its marks, so its centre is a mean and needn't be a level. Weight in a distant band can pull a mark far out, and the centre too.", "Densities of states are of both spins, and are converged to about 5%, except beside narrow peaks and in dips. Those at the Fermi level are averaged over about 0.1 eV, so beside a steep edge they take in its tail.", "The rest of the states lies in shells that aren't named, such as most elements' outer s, or in no orbital, as between the atoms. Most metals' empty p shells aren't projected on, so their neighbours' counts and shares take in part of that weight.", "These states are calculated without spin–orbit coupling, which would split Pt 5d and W 5d.", "The remaining notes are on the crystal's structure and ground state.", "r²SCAN puts the magnetic metals Cr, Fe and Co too low in energy beside many of their compounds, so one that has been made can seem unstable, most of all where that element is among its competing phases.", "r²SCAN can give a metal moments that are too large, or that the real one lacks, and can choose the wrong order."], "structure": {"cell": {"a": 3.814, "b": 11.551, "c": 7.462}, "sites": [["W", "2a", 0, 0, 0], ["Co", "2d", 0, 0, 0.5], ["Co", "4i", 0, 0.337, 0], ["Co", "4j", 0, 0.3335, 0.5], ["Pt", "4l", 0, 0.5, 0.2528], ["Pt", "8n", 0, 0.1678, 0.2485]], "relaxed_in": "r²SCAN", "starting_structure": "a calculated one from the Alexandria database"}, "values": {"filled_shells": {"W 5d": {"electrons_per_atom": 4.9, "centre_eV": -3.87, "lower_mark_eV": -6.7, "upper_mark_eV": -0.8}, "Co 3d": {"electrons_per_atom": 7.6, "centre_eV": -2.67, "lower_mark_eV": -5.1, "upper_mark_eV": -0.7}, "Pt 5d": {"electrons_per_atom": 8.9, "centre_eV": -4.12, "lower_mark_eV": -6.4, "upper_mark_eV": -1.5}}, "states_at_the_fermi_level_per_eV_per_atom": 0.52, "mean_states_per_eV_per_atom_in_ranges_from_the_fermi_level": {"−1.5 to 0 eV": 0.96, "−0.3 to 0 eV": 0.58, "0 to 0.3 eV": 0.49, "0 to 1.5 eV": 0.92}, "shares_at_the_fermi_level_percent": {"Co 3d": 56, "Pt 5d": 27, "W 5d": 7, "the rest": 10}, "states_at_the_fermi_level_per_eV_per_atom_of_its_element": {"W 5d": 0.42, "Co 3d": 0.7, "Pt 5d": 0.28}}, "ground_state": {"method": "r²SCAN", "program": "our DFT code", "energy_above_hull_meV_per_atom": 27, "magnetic_order": "ferrimagnetic"}, "notes_on_the_results": {"notes": ["Within 1.5 eV of the Fermi level the density of states, per eV and atom and averaged over about 0.1 eV, is highest (1.23) at +0.65 eV. Within 1.5 eV of the Fermi level it is lowest (0.48) at +0.15 eV."]}, "run_times": {"this_property": ["Our DFT code, r²SCAN single point with density of states (12 atoms, 500 k-points, 2,916-point k-mesh for the density of states, spin-polarised): 5.8 min on 16 vCPUs (Intel Xeon)."]}}